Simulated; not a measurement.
{"title": "Selective deposition: MoO₂Cl₂ [dichlorodioxomolybdenum] on a layer of the inhibitor SiPh(OMe)₃ [trimethoxy(phenyl)silane] on amorphous SiO₂ with 4.1 OH per nm²", "layer": {"each_molecule_binds_by": "SiPh(OMe)₃ + H* → SiC₈H₁₁O₂* + CH₄O", "molecules_in_the_full_cell": 3, "molecules_per_nm2": 2.1, "note": "The layer is taken as given here, whether or not it would form and last at a process's temperature."}, "notation": "A star marks what is bound to the surface, and an inhibitor's group is written as its formula in square brackets.", "series": [{"series": "Selective deposition: MoO₂Cl₂ [dichlorodioxomolybdenum] on a layer of SiPh(OMe)₃ [trimethoxy(phenyl)silane] on each surface", "what_changes": "the surface"}, {"series": "Selective deposition: each precursor on a layer of SiPh(OMe)₃ [trimethoxy(phenyl)silane] on amorphous SiO₂ with 4.1 OH per nm²", "what_changes": "the precursor"}, {"series": "Selective deposition: MoO₂Cl₂ [dichlorodioxomolybdenum] on a layer of each inhibitor on amorphous SiO₂ with 4.1 OH per nm²", "what_changes": "the inhibitor"}], "method": {"slab": "The slab was cut from a glass that the learned potential PET-MAD-S 1.6 quenched from the melt, and that r²SCAN+rVV10 relaxed to zero stress. Its lower part is held, and the cut bonds there are capped with H or OH. That potential chose which silanols to condense, and annealed the top, and r²SCAN+rVV10 then chose among several forms. Learned potentials proposed the layer's packing. For this record DFT relaxed all but the 34 held atoms of the slab's 164 (Si₃₂C₂₄H₄₂O₆₆), in a periodic cell of 12.05 by 12.04 Å at 91° (1.45 nm²) that is 30 Å high. Those atoms and that height are the full layer's.", "dft": "Plane-wave PAW DFT, with a cutoff of 540 eV (around which the plane waves fade out), the Γ point alone, Gaussian smearing of 0.01 eV and a dipole correction. Each gas is one molecule in a box, at the same cutoff. Structures were converged on r²SCAN+rVV10's own forces, to 0.05 eV/Å, or at worst 0.1, unless a doubt says otherwise, by our optimiser, in which a learned potential only chooses the next point. Each energy is then a single point with a search for lower electronic states, magnetic ones included. The values in HSE06-D3(BJ), optB88-vdW, rev-vdW-DF2 and ωB97M-V are such single points on r²SCAN+rVV10's structures, and not those methods' own minima or saddles.", "search": "The structures were proposed by the potential PET-MAD (PET-MAD-S 1.6, learned from r²SCAN without spin), with D3(BJ) added. For binding, the whole precursor was dropped on the layer from up to 32 starts, and the lowest were briefly annealed with the layer. A reaction's own start counts as bound too, unless the potential's way in to it has a hump that would hinder it. A lower start behind such a hump is noted, or listed as a reaction if it binds by over 1.8 eV. Each search's energies count from the lowest, in DFT, of a few forms of the layer alone, among them any lower one that it had itself made. These reactions were searched, unless a note says otherwise: up to three sorts with the face itself, at the roomiest places that the layer leaves, and the likeliest of a few sorts of attack on the inhibitor. For each, the precursor was lowered into the layer from up to 32 starts, held with its bonds half made, and annealed. The lowest structures were climbed to saddles, or scanned along those bonds. Where the top was low, the precursor was also drawn back out by stages, to look for a higher point on its way in. DFT then converged the best path's top and its products, but didn't follow the path between them. A saddle has a negative curvature in DFT along the reacting bonds, and may have soft unstable motions besides. Where none was reached, the top is a structure that springs held, without the springs' energy, which can lie above or below the true saddle. Where the way in has a top too, the values are for the one whose free energy at 500 K is estimated to be higher, and each rate takes whichever is higher by its own method and temperature. A second learned potential also annealed some of the best structures, and its structure is used where DFT found that clearly lower. A lower pose or path, or another reaction altogether, may exist.", "states": "All of these are r²SCAN+rVV10's, unless a key names another method. An atom's number is its place in the cell, and a bonded neighbour is any atom within about 1.3 times the sum of the covalent radii, which at a saddle can be a mere contact. Energies count from the surface before the step, with any arriving gas far away. A slab's gap and edges are those of the whole thin slab at its k-points, surface states and underside included, so they aren't the material's own. The dipole is the whole cell's, and is positive where its positive end is on top. The room above a site is the mean distance to the inhibitors' nearest heavy atom from points 1.5, 3 and 4.5 Å above it, each counted up to 6 Å. Positions are those of the precursor and the atoms that hold it, with the vacuum along +z.", "rates": "Rates are by transition-state theory, from each named method's energies on r²SCAN+rVV10's structures, with a value for each temperature. The spread is the range of the methods' logarithms. rev-vdW-DF2 and optB88-vdW are close kin, so their agreement shows little. Gases are ideal, with their translation, rigid rotation, symmetry number and spin. Calculated vibrations are r²SCAN+rVV10's harmonic ones, of the whole molecule and of the surface's light atoms that it engages. A small imaginary one counts as real, and any under 50 cm⁻¹ is raised to that. Estimated vibrations come from a rule of ours, which turns a gas's rigid motions into soft vibrations and is fitted to calculated ones, so their prefactors are only typical ones. On 919 calculated states, most of them outside that fit, it misses the free energy's thermal part by 12% on average (about 13-fold in a rate at 280 °C), and by far more with bulky ligands, so it's shifted to match a like calculated state where there is one. Every site is taken to cover 0.2 nm², to match the calculated one, to ignore its neighbours and to trap each molecule that strikes it while it's empty. Desorption follows from that by detailed balance. “At once” marks a constant over kT/h, about 10¹³ s⁻¹, where this theory fails and no spread is given. A reaction's rate is how fast an unreacted site is converted for good, if that were its only reaction. A product can fall back until its by-product leaves, or until a further step uses it up, which is assumed to take a second. Only the time that a site spends unreacted is counted, so a rate can exceed that step's. The rate includes the wait for a molecule, so it can't exceed the collisions, and methods that all reach that limit may still differ on the barrier. Tunnelling, other conformers and a weakly bound molecule's free gliding are left out, so the spread isn't the whole error. These are single steps on an ideal face, and not rates of growth."}, "known_errors": ["This method's transition states missed our check against measurements: r²SCAN+rVV10 put 18 of 19, mostly of small molecules on silicon and metals, lower against the gas than experiments do, and was off by 0.38 eV on average (76% of their mean size, or 3.7 decades in a rate at 250 °C), and rev-vdW-DF2 by 0.30 eV (59%). A second check judged r²SCAN+rVV10's mean errors by pass marks that we fixed beforehand. Its measurements are mostly of small molecules, and its desorptions mostly of weakly bound ones, near 200 K. The 55 free-energy barriers to desorption from metals were 22% off, mostly too high, which passes, but is no better than guessing one value for all (rev-vdW-DF2 was 30% off, mostly too low, and misses). Without Au and Ag r²SCAN+rVV10's error is 32%, which would miss. The 31 on bare oxides and graphite were 18% off, which passes (rev-vdW-DF2 was 29% off, and misses). The 20 prefactors of desorption were 1.5 decades off, mostly too high, which only just passes, but is no better than guessing one value for all. The 16 free-energy barriers to a first reaction on metals were 26% off, mostly too low, which misses (rev-vdW-DF2 was 26% off, mostly too low, and misses). The 14 free-energy barriers to a layer's decomposition on metals were 51% off, mostly too high, which misses, and is no better than guessing one value for all (rev-vdW-DF2 was 50% off, and misses). The worst was four times too high, in a perfect layer that left its fragments no free site, and 3 more layers gave no value. The 10 chances that a precursor reacts at a collision were 4.2 decades off, too high in 8, which misses, and is no better than guessing one value for all (rev-vdW-DF2 was 4.0 decades off, too high in 8, and misses). About half of those references are our estimates from the dose that saturates a face, whereas the calculation is for its best site. The 12 chances that H₂ or CH₄ reacts at a collision with a metal were 1.6 decades off, too high in 12, which passes (rev-vdW-DF2 was 1.0 decades off, too high in 10, and passes). The 43 full layers' densities were 27% off, which misses. On metals the outcome was right for 42 of 43 molecules that react on heating, and 18 of 27 that leave whole, which misses. Another 5 of its slowest cases hadn't ended. No rate was checked for a precursor of Mo, Ru or Hf, on a native oxide, or for any precursor on a layer.", "The layer is one packing in a small periodic cell, on an ideal slab, and a missing molecule repeats in every cell. A real layer has a range of gaps, and boundaries and dirt, and can spread aside to make room. A co-reactant can also change it, as by hydrolysing a silane's remaining ligands. So these numbers don't say whether a real film grows. No barrier in a layer has been checked against a measurement.", "Forty cases on layers were searched again, from another seed and with twice the effort. In r²SCAN+rVV10, 76 bound states moved by 0.06 eV on average (5% of the binding), and three were lower by 0.2 to 0.9 eV. 126 reactions' tops moved by 0.15 eV (13% of their mean distance from the gas's level): 12 were lower by 0.2 to 1.3 eV, and 14 higher by 0.2 to 1.0. So the fastest rate at 250 °C moved over a hundredfold on 17 of 75 faces. Both searches share their potentials and their rules for sites, and can miss the same path.", "Outside the rates, energies are electronic ones, extrapolated to no smearing, with no zero-point, thermal or entropy terms and no spin–orbit coupling. They hold for this slab and coverage, and the slab's size wasn't varied for this case.", "These are calculated steps on ideal slabs, and no forecast of whether or where a film grows, even where the methods agree. A rule that we built on such steps called 22 of 50 published cases of selective deposition rightly (44%), where always saying “no selectivity” gets 25.", "The SiO₂ slab isn't in its lowest form. The values here count from the slab as it was prepared, unless they say otherwise."], "doubts": ["This is one patch of 1.5 nm² of one glass, whose sites differ from each other and from other patches'. It has strained small rings, and hollows about 5 Å deep."], "on_the_full_layer": {"the_layer_alone": {"room_above_the_roomiest_site_Å": 2.7, "gap_eV": {"r²SCAN+rVV10": 4.95, "HSE06-D3(BJ)": 5.72}, "band_edges_from_the_vacuum_eV": {"r²SCAN+rVV10": {"highest_filled": -6.31, "lowest_empty": -1.36}, "HSE06-D3(BJ)": {"highest_filled": -6.73, "lowest_empty": -1.01}}, "dipole_e_Å": 0.03}, "binding": {"value": {"quantity": "adsorption energy of the whole precursor, which is negative where it binds", "eV": {"r²SCAN+rVV10": -0.73, "HSE06-D3(BJ)": -0.67, "optB88-vdW": -0.66, "rev-vdW-DF2": -0.4, "ωB97M-V": -0.8}, "agreement": "The slab's 5 methods with dispersion agree on the sign, and span 0.40 eV, or 55% of r²SCAN+rVV10's value."}, "held_by": "bonding of its Mo to the face's O, bonding of its Mo to an inhibitor's O and hydrogen bonding of its Cl to the face's H", "shortest_distances_Å": {"its Cl to the face's H": 2.4, "its Mo to an inhibitor's O": 2.51, "its Mo to the face's O": 2.22}, "height_of_its_Mo_above_the_undisturbed_layer's_highest_heavy_atom_Å": -2.6, "bader_charge_of_the_bound_molecule_e": -0.12}, "reactions": [{"sort": "exchange of its Cl with the face's O–H", "equation": "O–H* + MoO₂Cl₂ → O–MoO₂Cl* + HCl", "outcome": "DFT converged a saddle, which in the learned potential leads from the whole precursor to the products. On the way in between the inhibitors, the potential found no hump that lay above both its own top of the reaction and a level 1.1 eV under the gas.", "values": [{"quantity": "energy of the saddle, from the layer and the gas apart", "eV": {"r²SCAN+rVV10": -0.23, "HSE06-D3(BJ)": -0.12, "optB88-vdW": -0.2, "rev-vdW-DF2": 0.06, "ωB97M-V": -0.23}, "agreement": "The slab's 5 methods with dispersion disagree on the sign, and span 0.29 eV, or 126% of r²SCAN+rVV10's value."}, {"quantity": "barrier, from the bound precursor to the saddle", "eV": {"r²SCAN+rVV10": 0.5, "HSE06-D3(BJ)": 0.56, "optB88-vdW": 0.46, "rev-vdW-DF2": 0.46, "ωB97M-V": 0.57}, "agreement": "The slab's 5 methods with dispersion span 0.11 eV, or 22% of r²SCAN+rVV10's value."}, {"quantity": "reaction energy with all the products on the surface, from the layer and the gas apart", "eV": {"r²SCAN+rVV10": -0.48, "HSE06-D3(BJ)": -0.39, "optB88-vdW": -0.49, "rev-vdW-DF2": -0.2, "ωB97M-V": -0.57}, "agreement": "The slab's 5 methods with dispersion agree on the sign, and span 0.37 eV, or 77% of r²SCAN+rVV10's value."}, {"quantity": "reaction energy with its last product in the gas, from the layer and the gas apart", "eV": {"r²SCAN+rVV10": -0.19, "HSE06-D3(BJ)": -0.2, "optB88-vdW": -0.2, "rev-vdW-DF2": 0.0, "ωB97M-V": -0.29}, "agreement": "The slab's 5 methods with dispersion span 0.29 eV, or 153% of r²SCAN+rVV10's value."}], "states": [{"state": "the reaction's top", "energy_eV": -0.23, "lengths_Å": {"H97–Cl169": 1.44, "Mo165–O96": 2.01, "O96–H97": 1.37, "Mo165–Cl169": 2.85}, "height_of_its_Mo_above_the_undisturbed_layer's_highest_heavy_atom_Å": -2.9, "bonded_neighbours_Å": {"O96": "Si74 1.63, Mo165 2.01", "H97": "Cl169 1.44", "Mo165": "O167 1.68, O166 1.68, O96 2.01, O117 2.41, Cl168 2.30, Cl169 2.85", "Cl169": "H97 1.44, Mo165 2.85"}, "bader_charges_e": {"O96": -1.42, "H97": 0.49, "Mo165": 2.61, "Cl169": -0.53}, "gap_eV": {"r²SCAN+rVV10": 2.62, "HSE06-D3(BJ)": 3.42}, "dipole_e_Å": -0.21}, {"state": "the products on the surface", "energy_eV": -0.48, "lengths_Å": {"H97–Cl169": 1.31, "Mo165–O96": 1.92, "O96–H97": 2.68, "Mo165–Cl169": 2.93}, "height_of_its_Mo_above_the_undisturbed_layer's_highest_heavy_atom_Å": -2.9, "bonded_neighbours_Å": {"O96": "Si74 1.60, Mo165 1.92", "H97": "Cl169 1.31", "Mo165": "O167 1.68, O166 1.69, O96 1.92, O117 2.42, Cl168 2.34, Cl169 2.93", "Cl169": "H97 1.31, Mo165 2.93"}, "bader_charges_e": {"O96": -1.41, "H97": 0.39, "Mo165": 2.63, "Cl169": -0.38}, "gap_eV": {"r²SCAN+rVV10": 3.1, "HSE06-D3(BJ)": 3.89}, "dipole_e_Å": -0.45}, {"state": "the surface without what leaves", "energy_eV": -0.19, "lengths_Å": {"Mo165–O96": 1.88}, "height_of_its_Mo_above_the_undisturbed_layer's_highest_heavy_atom_Å": -3.0, "bonded_neighbours_Å": {"O96": "Si74 1.62, Mo165 1.88", "Mo165": "O167 1.68, O166 1.69, O96 1.88, O117 2.48, Cl168 2.30"}, "bader_charges_e": {"O96": -1.37, "Mo165": 2.62}, "gap_eV": {"r²SCAN+rVV10": 3.01, "HSE06-D3(BJ)": 3.79}, "dipole_e_Å": -0.1}], "positions_Å": {"the reaction's top": "Si74 7.35 1.95 14.81; O96 7.21 2.93 16.11; H97 8.29 3.57 16.65; O117 5.87 4.87 17.57; Mo165 6.56 2.61 17.99; O166 4.94 2.21 17.80; O167 7.32 1.12 18.16; Cl168 6.70 3.33 20.17; Cl169 9.02 4.04 17.80"}}, {"sort": "an attack across the Si–O bond that anchors the inhibitor", "equation": "O–[C₈H₁₁O₂Si]* + MoO₂Cl₂ → O–MoOCl₂(O[C₈H₁₁O₂Si])*"}], "rates": {"celsius": [250, 400, 550], "gas_pressure_Pa": 10, "log10_collisions_with_a_site_per_second": [4.2, 4.2, 4.1], "the_whole_molecule": {"vibrations": "estimated", "entropy_of_adsorption_J_per_mol_K_at_400_C_and_1_bar": -191, "desorption": {"log10_prefactor_per_second_at_400_C": 17.9, "arrhenius_activation_energy_eV_at_400_C": {"r²SCAN+rVV10": 0.71, "optB88-vdW": 0.64, "HSE06-D3(BJ)": 0.66, "ωB97M-V": 0.78}, "log10_rate_constant_per_second": {"r²SCAN+rVV10": [11.0, 12.6, "at once"], "rev-vdW-DF2": ["at once", "at once", "at once"], "optB88-vdW": [11.7, 13.1, "at once"], "HSE06-D3(BJ)": [11.5, 13.0, "at once"], "ωB97M-V": [10.4, 12.1, 13.1]}}, "log10_share_of_sites_taken_if_it_did_not_react": {"r²SCAN+rVV10": [-6.8, -8.4, -9.4], "rev-vdW-DF2": [-10.0, -10.9, -11.4], "optB88-vdW": [-7.5, -8.9, -9.8], "HSE06-D3(BJ)": [-7.3, -8.8, -9.7], "ωB97M-V": [-6.2, -7.9, -9.0], "spread": [3.8, 3.0, 2.4]}}, "reactions": [{"equation": "O–H* + MoO₂Cl₂ → O–MoO₂Cl* + HCl", "vibrations": "calculated and estimated", "over_its_transition_state_from_the_bound_molecule": {"log10_prefactor_per_second_at_400_C": 13.2, "arrhenius_activation_energy_eV_at_400_C": {"r²SCAN+rVV10": 0.5, "rev-vdW-DF2": 0.47, "optB88-vdW": 0.47, "HSE06-D3(BJ)": 0.56, "ωB97M-V": 0.57}, "log10_rate_constant_per_second": {"r²SCAN+rVV10": [8.4, 9.5, 10.2], "rev-vdW-DF2": [8.7, 9.7, 10.4], "optB88-vdW": [8.7, 9.7, 10.4], "HSE06-D3(BJ)": [7.8, 9.0, 9.8], "ωB97M-V": [7.7, 8.9, 9.7], "spread": [1.0, 0.8, 0.7]}}, "log10_reverse_rate_constant_per_second": {"r²SCAN+rVV10": [10.4, 11.0, 11.4], "rev-vdW-DF2": [10.2, 10.9, 11.3], "optB88-vdW": [10.0, 10.7, 11.2], "HSE06-D3(BJ)": [10.1, 10.8, 11.2], "ωB97M-V": [9.5, 10.3, 10.8], "spread": [0.9, 0.7, 0.6]}, "desorption_of_its_by_product": "at once", "log10_chance_that_a_colliding_molecule_reacts_before_it_leaves": {"r²SCAN+rVV10": [-2.6, -3.1, -3.4], "rev-vdW-DF2": [-5.5, -5.3, -5.2], "optB88-vdW": [-2.9, -3.4, -3.6], "HSE06-D3(BJ)": [-3.7, -4.0, -4.1], "ωB97M-V": [-2.6, -3.1, -3.4], "spread": [2.9, 2.2, 1.8]}, "log10_rate_per_site_per_second_if_it_were_the_only_reaction": {"r²SCAN+rVV10": [1.6, 1.0, 0.7], "rev-vdW-DF2": [-1.2, -1.2, -1.1], "optB88-vdW": [1.3, 0.8, 0.5], "HSE06-D3(BJ)": [0.5, 0.2, 0.0], "ωB97M-V": [1.6, 1.0, 0.7], "spread": [2.8, 2.2, 1.8]}}, {"equation": "O–[C₈H₁₁O₂Si]* + MoO₂Cl₂ → O–MoOCl₂(O[C₈H₁₁O₂Si])*, where the inhibitor's group is in square brackets", "note": "By r²SCAN+rVV10 at 400 °C its product mostly falls back, so its rate rests on the assumed further step, and would be higher if that is quicker.", "vibrations": "estimated", "over_its_transition_state_from_the_bound_molecule": {"log10_prefactor_per_second_at_400_C": 13.2, "log10_rate_constant_per_second": {"r²SCAN+rVV10": [-0.5, 2.5, 4.5], "rev-vdW-DF2": [0.6, 3.4, 5.2], "optB88-vdW": [0.3, 3.1, 5.0], "HSE06-D3(BJ)": [-0.9, 2.2, 4.3], "ωB97M-V": [-2.4, 1.0, 3.3], "spread": [3.0, 2.4, 1.9]}}, "log10_rate_per_site_per_second_if_it_were_the_only_reaction": {"r²SCAN+rVV10": [-7.5, -8.7, -9.6], "rev-vdW-DF2": [-9.6, -10.2, -10.9], "optB88-vdW": [-7.2, -8.0, -9.1], "HSE06-D3(BJ)": [-8.2, -8.6, -9.5], "ωB97M-V": [-8.7, -9.5, -10.3], "spread": [2.4, 2.2, 1.8]}}]}}, "on_the_layer_with_one_molecule_missing": {"the_layer_alone": {"room_above_the_roomiest_site_Å": 4.5, "gap_eV": {"r²SCAN+rVV10": 4.47, "HSE06-D3(BJ)": 5.21}, "band_edges_from_the_vacuum_eV": {"r²SCAN+rVV10": {"highest_filled": -6.07, "lowest_empty": -1.6}, "HSE06-D3(BJ)": {"highest_filled": -6.48, "lowest_empty": -1.27}}, "dipole_e_Å": 0.29}, "binding": {"value": {"quantity": "adsorption energy of the whole precursor, which is negative where it binds", "eV": {"r²SCAN+rVV10": -0.96, "HSE06-D3(BJ)": -1.1, "optB88-vdW": -1.07, "rev-vdW-DF2": -0.8, "ωB97M-V": -1.02}, "agreement": "The slab's 5 methods with dispersion agree on the sign, and span 0.30 eV, or 31% of r²SCAN+rVV10's value."}, "held_by": "bonding of its Mo to the face's O", "shortest_distances_Å": {"its Mo to the face's O": 2.37}, "height_of_its_Mo_above_the_undisturbed_layer's_highest_heavy_atom_Å": -2.9, "bader_charge_of_the_bound_molecule_e": -0.05, "notes_on_the_results": {"doubts": ["The search met a form of the layer that lies 0.41 eV below the one that it was given, and its energies count from that."]}}, "reactions": [{"sort": "exchange of its Cl with the face's O–H", "equation": "O–H* + MoO₂Cl₂ → O–MoO₂Cl* + HCl", "outcome": "DFT converged a saddle, which in the learned potential leads from the whole precursor to the products. On the way in between the inhibitors, the potential found no hump that lay above both its own top of the reaction and a level 1.1 eV under the gas.", "values": [{"quantity": "energy of the saddle, from the layer and the gas apart", "eV": {"r²SCAN+rVV10": -0.17, "HSE06-D3(BJ)": -0.13, "optB88-vdW": -0.2, "rev-vdW-DF2": 0.0, "ωB97M-V": -0.14}, "agreement": "The slab's 5 methods with dispersion span 0.20 eV, or 118% of r²SCAN+rVV10's value."}, {"quantity": "barrier, from the bound precursor to the saddle", "eV": {"r²SCAN+rVV10": 0.79, "HSE06-D3(BJ)": 0.97, "optB88-vdW": 0.87, "rev-vdW-DF2": 0.8, "ωB97M-V": 0.88}, "agreement": "The slab's 5 methods with dispersion span 0.18 eV, or 23% of r²SCAN+rVV10's value."}, {"quantity": "reaction energy with all the products on the surface, from the layer and the gas apart", "eV": {"r²SCAN+rVV10": -0.44, "HSE06-D3(BJ)": -0.45, "optB88-vdW": -0.49, "rev-vdW-DF2": -0.26, "ωB97M-V": -0.52}, "agreement": "The slab's 5 methods with dispersion agree on the sign, and span 0.26 eV, or 59% of r²SCAN+rVV10's value."}, {"quantity": "reaction energy with its last product in the gas, from the layer and the gas apart", "eV": {"r²SCAN+rVV10": -0.03, "HSE06-D3(BJ)": -0.1, "optB88-vdW": -0.07, "rev-vdW-DF2": 0.08, "ωB97M-V": -0.14}, "agreement": "The slab's 5 methods with dispersion disagree on the sign, and span 0.22 eV."}], "states": [{"state": "the reaction's top", "energy_eV": -0.17, "lengths_Å": {"H98–Cl147": 1.46, "Mo144–O97": 2.03, "O97–H98": 1.34, "Mo144–Cl147": 2.87}, "height_of_its_Mo_above_the_undisturbed_layer's_highest_heavy_atom_Å": -2.7, "bonded_neighbours_Å": {"O97": "Si74 1.64, Mo144 2.03", "H98": "Cl147 1.46", "Mo144": "O146 1.68, O145 1.68, O97 2.03, O118 2.39, Cl148 2.29, Cl147 2.87", "Cl147": "H98 1.46, Mo144 2.87"}, "bader_charges_e": {"O97": -1.42, "H98": 0.49, "Mo144": 2.61, "Cl147": -0.55}, "gap_eV": {"r²SCAN+rVV10": 2.5, "HSE06-D3(BJ)": 3.29}, "dipole_e_Å": -0.29}, {"state": "the products on the surface", "energy_eV": -0.44, "lengths_Å": {"H98–Cl147": 1.31, "Mo144–O97": 1.91, "O97–H98": 2.61, "Mo144–Cl147": 3.25}, "height_of_its_Mo_above_the_undisturbed_layer's_highest_heavy_atom_Å": -2.8, "bonded_neighbours_Å": {"O97": "Si74 1.61, Mo144 1.91", "H98": "Cl147 1.31", "Mo144": "O146 1.69, O145 1.69, O97 1.91, O118 2.42, Cl148 2.31", "Cl147": "H98 1.31"}, "bader_charges_e": {"O97": -1.41, "H98": 0.38, "Mo144": 2.63, "Cl147": -0.37}, "gap_eV": {"r²SCAN+rVV10": 3.04, "HSE06-D3(BJ)": 3.82}, "dipole_e_Å": -0.35}, {"state": "the surface without what leaves", "energy_eV": -0.03, "lengths_Å": {"Mo144–O97": 1.88}, "height_of_its_Mo_above_the_undisturbed_layer's_highest_heavy_atom_Å": -2.8, "bonded_neighbours_Å": {"O97": "Si74 1.62, Mo144 1.88", "Mo144": "O146 1.68, O145 1.69, O97 1.88, O118 2.53, Cl148 2.29"}, "bader_charges_e": {"O97": -1.38, "Mo144": 2.62}, "gap_eV": {"r²SCAN+rVV10": 2.9, "HSE06-D3(BJ)": 3.68}, "dipole_e_Å": -0.18}], "positions_Å": {"the reaction's top": "Si74 7.34 1.96 14.82; O97 7.02 2.88 16.14; H98 6.08 2.29 16.88; O118 6.15 5.04 17.65; Mo144 7.90 3.44 17.88; O145 8.98 4.65 17.41; O146 8.86 2.07 18.01; Cl147 5.50 1.89 18.16; Cl148 7.64 3.89 20.12"}, "notes_on_the_results": {"doubts": ["The search met a form of the layer that lies 0.41 eV below the one that it was given, and its energies count from that."]}}, {"sort": "an attack across the Si–O bond that anchors the inhibitor", "equation": "O–[C₈H₁₁O₂Si]* + MoO₂Cl₂ → O–MoOCl₂(O[C₈H₁₁O₂Si])*"}], "rates": {"celsius": [250, 400, 550], "gas_pressure_Pa": 10, "log10_collisions_with_a_site_per_second": [4.2, 4.2, 4.1], "the_whole_molecule": {"vibrations": "estimated", "entropy_of_adsorption_J_per_mol_K_at_400_C_and_1_bar": -187, "desorption": {"log10_prefactor_per_second_at_400_C": 17.7, "arrhenius_activation_energy_eV_at_400_C": {"r²SCAN+rVV10": 0.94, "rev-vdW-DF2": 0.78, "optB88-vdW": 1.05, "HSE06-D3(BJ)": 1.08, "ωB97M-V": 1.0}, "log10_rate_constant_per_second": {"r²SCAN+rVV10": [8.6, 10.6, 11.9], "rev-vdW-DF2": [10.1, 11.9, 12.9], "optB88-vdW": [7.5, 9.8, 11.2], "HSE06-D3(BJ)": [7.2, 9.6, 11.1], "ωB97M-V": [8.0, 10.2, 11.6], "spread": [2.9, 2.3, 1.8]}}, "log10_share_of_sites_taken_if_it_did_not_react": {"r²SCAN+rVV10": [-4.4, -6.5, -7.8], "rev-vdW-DF2": [-5.9, -7.7, -8.8], "optB88-vdW": [-3.3, -5.7, -7.1], "HSE06-D3(BJ)": [-3.0, -5.4, -6.9], "ωB97M-V": [-3.8, -6.0, -7.4], "spread": [2.9, 2.3, 1.9]}}, "reactions": [{"equation": "O–H* + MoO₂Cl₂ → O–MoO₂Cl* + HCl", "vibrations": "calculated and estimated", "over_its_transition_state_from_the_bound_molecule": {"log10_prefactor_per_second_at_400_C": 13.2, "arrhenius_activation_energy_eV_at_400_C": {"r²SCAN+rVV10": 0.79, "rev-vdW-DF2": 0.8, "optB88-vdW": 0.87, "HSE06-D3(BJ)": 0.97, "ωB97M-V": 0.88}, "log10_rate_constant_per_second": {"r²SCAN+rVV10": [5.6, 7.3, 8.4], "rev-vdW-DF2": [5.5, 7.2, 8.3], "optB88-vdW": [4.8, 6.7, 7.9], "HSE06-D3(BJ)": [3.9, 5.9, 7.3], "ωB97M-V": [4.7, 6.6, 7.8], "spread": [1.7, 1.4, 1.1]}}, "log10_reverse_rate_constant_per_second": {"r²SCAN+rVV10": [10.2, 10.9, 11.3], "rev-vdW-DF2": [10.2, 10.9, 11.3], "optB88-vdW": [10.0, 10.7, 11.1], "HSE06-D3(BJ)": [9.7, 10.4, 11.0], "ωB97M-V": [9.1, 10.0, 10.6], "spread": [1.1, 0.9, 0.7]}, "desorption_of_its_by_product": {"log10_prefactor_per_second_at_400_C": 15.5, "arrhenius_activation_energy_eV_at_400_C": {"r²SCAN+rVV10": 0.38, "rev-vdW-DF2": 0.31, "optB88-vdW": 0.39, "HSE06-D3(BJ)": 0.33, "ωB97M-V": 0.35}, "log10_rate_constant_per_second": {"r²SCAN+rVV10": [11.8, 12.7, 13.2], "rev-vdW-DF2": [12.5, 13.1, "at once"], "optB88-vdW": [11.7, 12.5, 13.1], "HSE06-D3(BJ)": [12.3, 13.0, "at once"], "ωB97M-V": [12.1, 12.9, "at once"], "spread": [0.8, 0.6, null]}}, "log10_chance_that_a_colliding_molecule_reacts_before_it_leaves": {"r²SCAN+rVV10": [-3.0, -3.3, -3.5], "rev-vdW-DF2": [-4.7, -4.7, -4.6], "optB88-vdW": [-2.7, -3.1, -3.4], "HSE06-D3(BJ)": [-3.4, -3.7, -3.8], "ωB97M-V": [-3.3, -3.6, -3.7], "spread": [2.0, 1.6, 1.2]}, "log10_rate_per_site_per_second_if_it_were_the_only_reaction": {"r²SCAN+rVV10": [1.2, 0.8, 0.6], "rev-vdW-DF2": [-0.4, -0.5, -0.5], "optB88-vdW": [1.5, 1.0, 0.8], "HSE06-D3(BJ)": [0.8, 0.5, 0.3], "ωB97M-V": [0.9, 0.6, 0.4], "spread": [1.9, 1.5, 1.3]}}, {"equation": "O–[C₈H₁₁O₂Si]* + MoO₂Cl₂ → O–MoOCl₂(O[C₈H₁₁O₂Si])*, where the inhibitor's group is in square brackets", "note": "By r²SCAN+rVV10 at 250 °C its product mostly falls back, so its rate rests on the assumed further step, and would be higher if that is quicker.", "vibrations": "estimated", "over_its_transition_state_from_the_bound_molecule": {"log10_prefactor_per_second_at_400_C": 13.2, "log10_rate_constant_per_second": {"r²SCAN+rVV10": [-4.4, -0.5, 2.0], "rev-vdW-DF2": [-4.7, -0.7, 1.9], "optB88-vdW": [-5.3, -1.2, 1.5], "HSE06-D3(BJ)": [-6.2, -1.9, 0.9], "ωB97M-V": [-5.9, -1.7, 1.1], "spread": [1.8, 1.4, 1.1]}}, "log10_rate_per_site_per_second_if_it_were_the_only_reaction": {"r²SCAN+rVV10": [-11.7, -12.2, -12.5], "rev-vdW-DF2": [-13.9, -13.9, -13.8], "optB88-vdW": [-11.6, -12.1, -12.4], "HSE06-D3(BJ)": [-12.6, -12.8, -13.0], "ωB97M-V": [-13.0, -13.2, -13.3], "spread": [2.3, 1.8, 1.4]}}]}}, "run_times": ["annealing of the layer with the learned potential PET-MAD and D3(BJ), 2 runs (143 to 164 atoms): 942 to 1,254 s each on 16 vCPUs (AMD EPYC).", "search for the precursor's poses on the layer with the learned potential PET-MAD and D3(BJ), 2 runs (148 to 169 atoms): 764 to 1,069 s each on 16 vCPUs (AMD EPYC).", "search for the precursor's reaction in the layer with the learned potential PET-MAD and D3(BJ), 4 runs (148 to 169 atoms): 2,666 to 4,314 s each on 16 vCPUs (AMD EPYC, Intel Xeon).", "r²SCAN+rVV10 relaxation of a molecule in the DFT code, with the learned potential PET-MAD choosing the steps, 2 runs (2 to 5 atoms): 15 to 22 s each on 8 vCPUs (AMD EPYC).", "r²SCAN+rVV10 single point of a molecule in the DFT code, with a search for lower electronic states, 2 runs (2 to 5 atoms): 16 to 33 s each on 8 vCPUs (AMD EPYC).", "r²SCAN+rVV10 relaxation, with the learned potential PET-MAD choosing the steps, 20 runs (143 to 169 atoms): 34 to 211 s each on 16 vCPUs (AMD EPYC, Intel Xeon).", "anneals by molecular dynamics, and relaxations with a learned potential, and not DFT, 8 runs (148 to 169 atoms): 122 to 236 s each on one shared H100.", "r²SCAN+rVV10 single point, with a search for lower electronic states, 15 runs (143 to 169 atoms): 90 to 416 s each on 16 vCPUs (AMD EPYC, Intel Xeon).", "r²SCAN+rVV10 search for a saddle in the DFT code, with the learned potential PET-MAD choosing the steps, 5 runs (148 to 169 atoms): 83 to 170 s each on 16 vCPUs (AMD EPYC, Intel Xeon).", "rev-vdW-DF2 single point, with a search for lower electronic states, 3 runs (143 to 164 atoms): 41 to 132 s each on 16 vCPUs (AMD EPYC, Intel Xeon).", "optB88-vdW single point, with a search for lower electronic states, 3 runs (143 to 164 atoms): 69 to 166 s each on 16 vCPUs (Intel Xeon).", "HSE06-D3(BJ) single point, with a search for lower electronic states, 3 runs (143 to 164 atoms): 222 to 294 s each on 16 vCPUs (AMD EPYC).", "ωB97M-V single point, with a search for lower electronic states, 3 runs (143 to 164 atoms): 818 to 1,415 s each on 16 vCPUs (AMD EPYC, Intel Xeon).", "rev-vdW-DF2 single point of a molecule in the DFT code, with a search for lower electronic states, 2 runs (2 to 5 atoms): 15 to 16 s each on 8 vCPUs (AMD EPYC).", "optB88-vdW single point of a molecule in the DFT code, with a search for lower electronic states, 2 runs (2 to 5 atoms): 11 to 15 s each on 8 vCPUs (AMD EPYC).", "HSE06-D3(BJ) single point of a molecule in the DFT code, with a search for lower electronic states, 2 runs (2 to 5 atoms): 14 to 23 s each on 8 vCPUs (AMD EPYC).", "ωB97M-V single point of a molecule in the DFT code, with a search for lower electronic states, 2 runs (2 to 5 atoms): 35 to 38 s each on 8 vCPUs (AMD EPYC).", "rev-vdW-DF2 single points on 6 structures in the DFT code, with a search for lower electronic states, 2 runs (148 to 169 atoms): 269 to 432 s each on 16 vCPUs (AMD EPYC, Intel Xeon).", "optB88-vdW single points on 6 structures in the DFT code, with a search for lower electronic states, 2 runs (148 to 169 atoms): 676 to 688 s each on 16 vCPUs (AMD EPYC, Intel Xeon).", "HSE06-D3(BJ) single points on 6 structures in the DFT code, with a search for lower electronic states, 2 runs (148 to 169 atoms): 1,522 to 3,299 s each on 16 vCPUs (AMD EPYC).", "a run of the DFT code that needed more memory, 2 runs (148 to 169 atoms): 2,448 to 4,005 s each on 16 vCPUs (AMD EPYC, Intel Xeon).", "ωB97M-V single points on 6 structures in the DFT code, with a search for lower electronic states, 2 runs (148 to 169 atoms): 2,946 to 3,009 s each on 32 vCPUs (AMD EPYC).", "r²SCAN+rVV10 force constants by finite differences in the DFT code, 4 runs (143 to 169 atoms): 154 to 532 s each on 16 vCPUs (AMD EPYC, Intel Xeon).", "r²SCAN+rVV10 force constants by finite differences in the DFT code (5 atoms): 143 s on 8 vCPUs (AMD EPYC)."]}